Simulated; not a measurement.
{"formula": "C4H8Br4STe", "space_group": "P-1", "property": "effective masses", "method": {"name": "r²SCAN+rVV10 without spin–orbit coupling or phonons, as the bare bands' conductivity masses, averaged over each edge's carriers at 300 K", "program": "The DFT code and BoltzTraP2 26.3.1", "known_error": "We have no test on crystals of molecules, whose masses depend strongly on the functional, and whose real carriers often hop as small polarons."}, "notes": ["A carrier's mass is the harmonic mean over directions.", "The distance to the next band is the least at one k-point, among the states within 0.1 eV of the edge.", "Spin–orbit coupling on its heavy atoms can change the masses markedly.", "Coordinates of k are in the reciprocal axes of the conventional cell.", "The remaining notes are on the crystal's structure and ground state.", "In a crystal of molecules, the gap in r²SCAN+rVV10 was typically 35 to 45% narrower than by G₀W₀ in our tests.", "With spin–orbit coupling a gap in r²SCAN+rVV10 is usually too narrow, so it needn't be nearer the real one than the gap without."], "values": {"electron_mass_mₑ": 1.4, "electron_masses_by_direction_mₑ": {"at 11° from c": 0.95, "at 6° from a": 1.1, "at 4° from the normal to the ac plane": 4.6}, "electron_density_of_states_mass_mₑ": 1.9, "effective_density_of_conduction_states_at_300_K_per_cm3": 6.6e+19, "conduction_bottom_at": "near k = (0.51, 0.42, 0.52)", "distance_to_the_next_conduction_band_eV": 0.07, "hole_mass_mₑ": 1.7, "hole_masses_by_direction_mₑ": {"at 10° from c": 0.9, "at 14° from a": 2.1, "at 6° from the normal to the ac plane": 7.6}, "hole_density_of_states_mass_mₑ": 3.1, "effective_density_of_valence_states_at_300_K_per_cm3": 1.4e+20, "valence_top_at": "zone-boundary point k = (0.5, 0, −0.5)", "distance_to_the_next_valence_band_eV": 0.01}, "structure": {"cell": {"a": 8.493, "b": 8.588, "c": 8.747, "alpha": 71.33, "beta": 86.51, "gamma": 72.56}, "sites": [["C", "2i", 0.0009, 0.1205, 0.1592], ["C", "2i", 0.0129, 0.2485, 0.2419], ["C", "2i", 0.1826, 0.8527, 0.8653], ["C", "2i", 0.2596, 0.8563, 0.7029], ["H", "2i", -0.0107, 0.3786, 0.1571], ["H", "2i", 0.0612, -0.0109, 0.2359], ["H", "2i", 0.0644, 0.1433, 0.0455], ["H", "2i", 0.1299, 0.2138, 0.3076], ["H", "2i", 0.2059, 0.9525, 0.9048], ["H", "2i", 0.2388, 0.7287, 0.9561], ["H", "2i", 0.2379, 0.9872, 0.6205], ["H", "2i", 0.3914, 0.7901, 0.7099], ["Te", "2i", 0.3567, 0.4008, 0.6876], ["S", "2i", 0.1502, 0.7517, 0.6106], ["Br", "2i", 0.085, 0.325, 0.6935], ["Br", "2i", 0.3516, 0.4813, 0.3374], ["Br", "2i", 0.3515, 0.3654, 0.9902], ["Br", "2i", 0.453, 0.9138, 0.2735]], "relaxed_in": "r²SCAN+rVV10", "starting_structure": "a measured one from the Crystallography Open Database"}, "ground_state": {"method": "r²SCAN+rVV10", "program": "dft", "energy_above_hull_meV_per_atom": 19, "magnetic_order": "none"}, "run_times": {"this_property": ["r²SCAN+rVV10 single point with band energies, 6 runs (36 atoms, 18 k-points): from 13 s (bands at 2 k-points) to 49 s (bands at 275 k-points) on 16 vCPUs, summing to 3.4 min.", "BoltzTraP2, band interpolation and Boltzmann transport (36 atoms, 6 bands, 568 irreducible k-points): 5 s on 4 vCPUs (AMD EPYC).", "Together these used 54 vCPU-minutes."]}}